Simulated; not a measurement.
{"formula": "Sr2ZnSn2OS6", "space_group": "P-42_1m", "property": "relaxed structure and ground state", "method": {"name": "LDA", "program": "dft", "in_general": "The crystal is relaxed with density functional theory in a plane-wave PAW code, using LDA, the local density approximation, with spin. DFT starts from a learned potential's guess (PET-MAD or PET-OMat) where that lies near the starting structure, and from the starting structure too where the guess goes far. A few collinear magnetic orders are tried wherever a moment survives, and the relaxation keeps the starting symmetry unless such an order lowers it. All this is at 0 K, for perfectly ordered crystals, without zero-point energy, spin–orbit coupling, a Hubbard U or long-range dispersion forces.", "caveats": ["Its PAW files were made for PBE, and in tests two programs' LDA formation energies typically differed by 0.01 eV per atom, and by 0.02 in oxides."]}, "structure": {"cell": {"a": 9.514, "c": 6.183}, "sites": [["Sr", "4e", 0.1551, 0.6551, 0.4899], ["Zn", "2a", 0, 0, 0], ["Sn", "4e", 0.3651, 0.8651, 0.9281], ["O", "2c", 0, 0.5, 0.2193], ["S", "4e", 0.3653, 0.8653, 0.304], ["S", "8f", 0.0633, 0.1597, 0.2582]], "relaxed_in": "LDA", "starting_structure": "a measured one from the Crystallography Open Database", "before_relaxation": {"space_group": "P-42_1m", "cell": {"a": 9.664, "c": 6.33}, "sites": [["Sr", "4e", 0.1571, 0.6571, 0.4916], ["Zn", "2a", 0, 0, 0], ["Sn", "4e", 0.3664, 0.8664, 0.9294], ["O", "2c", 0, 0.5, 0.2106], ["S", "4e", 0.366, 0.866, 0.296], ["S", "8f", 0.0637, 0.1642, 0.2521]]}}, "values": {"volume_Å3_per_atom": 23.32, "density_g_per_cm3": 4.07, "formation_energy_eV_per_atom": -1.29, "band_gap_eV": 1.82, "least_direct_gap_eV": 1.83, "magnetic_order": "none"}, "measured": ["The calculation began from the structure of COD 1566786 (Cheng et al., Chemical Science, 2022, doi:10.1039/D2SC00099G)."], "notes_on_the_results": {"notes": ["Relaxed Sr₂ZnSn₂OS₆: space group P-42_1m, 24 atoms in the primitive cell, 23.32 Å³ per atom, 4.07 g/cm³", "Neighbours: Sr has 1 O at 2.67 Å and 7 S at 3.04 to 3.10 Å. Zn has 4 S at 2.28 Å [ZnS₄ tetrahedron, angles 91 to 119°]. Sn has 1 O at 2.03 Å and 3 S (1 at 2.32 and 2 at 2.37 Å) [SnOS₃ tetrahedron, angles 97 to 119°]. O has 2 Sn at 2.03 Å (127° apart) and 2 Sr at 2.67 Å. S1 has 1 Sn at 2.32 Å and 3 Sr (2 at 3.04 and 1 at 3.05 Å). S2 has 1 Zn at 2.28 Å, 1 Sn at 2.37 Å (Zn–S–Sn 107°) and 2 Sr at 3.08 and 3.10 Å. The shortest Sn–Sn distance is 3.63 Å, Zn–Sn 3.73 Å and Sr–Sn 3.79 Å.", "Formation energy: −1.290 eV per atom, from fcc Sr (space group Fm-3m), hcp Zn (space group P6_3/mmc), white Sn (space group I4_1/amd; LDA puts this form 18 meV per atom lower than grey Sn), O₂ molecules and orthorhombic S₈ (space group Fddd).", "Magnetism: no moments survive from a start with parallel spins.", "Band gap (LDA): 1.82 eV, indirect, from M to Γ. The least direct gap is 1.83 eV, at Γ."]}, "run_times": {"this_calculation": ["The learned potential PET-MAD, first guess at the structure, which DFT may not use (24 atoms): 14 s on 4 vCPUs (AMD EPYC).", "LDA single point, 2 runs (24 atoms): 22 s (16 k-points, spin-polarised) and 28 s (72 k-points) on 4 vCPUs (AMD EPYC).", "LDA relaxation (24 atoms, 16 k-points, 7 steps): 32 s on 4 vCPUs (AMD EPYC).", "LDA single point with band energies (24 atoms, 16 k-points, bands at 37 k-points): 21 s on 16 vCPUs (Intel Xeon).", "LDA single point with band energies (24 atoms, 16 k-points, bands at 13 k-points): 23 s on 4 vCPUs (AMD EPYC).", "Together these used 14 vCPU-minutes."]}}